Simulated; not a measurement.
{"series": "Wet etching by peracetic acid, as an oxidant, with 3 further water molecules: GeH–SiH₃, with SiH₃ or GeH₃ on the centre", "what_changes": "the number of GeH₃ groups on the centre", "about": "These values are gathered from the members' own records, and the series may have further members that aren't given here. A pair of members is compared in the methods that have both. The methods disagree on it if two put it in opposite orders, each by more than any stated margin, and it's otherwise too close to tell if one is within that margin. Signs are counted likewise. A percentage is null where the mean size is within the margin. Agreement between methods doesn't show that they're right.", "quantities": [{"quantity": "the free-energy barrier at 25 °C, in kJ/mol, as the largest rise from the separate reactants, their complex or an intermediate", "methods_and_checks": ["Each cluster is a free molecule, whose name gives the bond that breaks after a dash, or as atoms 1 and 2 of its SMILES, and one step's rate isn't a film's etch rate. The functionals' values are def2-TZVPD single points by PySCF 2.15.1, in SMD water unless another continuum is named, on B3LYP-D4's structures, which a learned potential proposed, and with B3LYP-D4's vibrations. Any CCSD(T) is Psi4 1.11's DLPNO, with MP2's correction to the basis limit and ωB97M-V's solvation. The separate reactants are the cluster alone, and the etchant with its waters, each at 1 mol/L but for water, which is pure. Every method's barrier is along the path whose top is the lowest found by ωB97M-V, though it may start from a minimum beside that path, and every method's highest free energy is on that same path, which needn't be the lowest by the other methods. These calculations missed their check against measurements. ωB97M-V's barriers are 13 kJ/mol (17%) off on average for molecules in water, and order 49 of 53 clearly different pairs rightly, but its differences are about as far off as the measured ones are large. Against films' etch rates it's 27 kJ/mol (30%) off for Si, Ge and their compounds, and 44 (54%) too low for metals' oxides. It orders only 24 of 35 clear pairs of films rightly, and wrongly makes nitride faster than silica in dilute HF, and Ge slower than Si in H₂O₂.", "In our oxidations by peroxides, ωB97M-V is on average 14 kJ/mol (about 12% of the barrier) above CCSD(T) at 100 highest saddles whose O–O is over 1.7 Å, by up to 49, but on average level with it at 292 shorter ones. So a barrier with a long O–O is probably too high, and its choice between two mechanisms with unlike O–O lengths is unreliable.", "The products' complex is the lowest oxidised form that was found, which may lie further steps beyond the last saddle."], "members": [{"member": "GeH(SiH₃)₂–SiH₃", "note": "Oxidation in one step.", "ωB97M-V": 107.1, "PBE0-D3(BJ)": 92.9, "r²SCAN-D4": 66.7, "LC-ωPBE-D3(BJ)": 123.0, "ωB97M-V in C-PCM": 121.5}, {"member": "GeH(GeH₃)(SiH₃)–SiH₃", "note": "Oxidation in one step.", "ωB97M-V": 110.2, "PBE0-D3(BJ)": 97.4, "r²SCAN-D4": 70.5, "LC-ωPBE-D3(BJ)": 128.1, "ωB97M-V in C-PCM": 130.6}, {"member": "GeH(GeH₃)₂–SiH₃", "note": "Oxidation in one step.", "ωB97M-V": 110.3, "PBE0-D3(BJ)": 96.4, "r²SCAN-D4": 69.8, "LC-ωPBE-D3(BJ)": 126.0, "ωB97M-V in C-PCM": 122.5}], "agreement": {"margin": 4.0, "all methods": {"on_each_member's_sign": {"agree": 3, "disagree": 0}, "on_each_pair's_order": {"agree": 0, "disagree": 0, "too_close_to_tell": 3}}, "PBE0-D3(BJ) against ωB97M-V": {"on_each_member's_sign": {"agree": 3, "disagree": 0}, "on_each_pair's_order": {"agree": 0, "disagree": 0, "too_close_to_tell": 3}, "mean_difference": -13.6, "mean_absolute_difference_as_percent_of_the_mean_size": 12.5, "mean_absolute_difference_in_changes_between_members_as_percent_of_their_mean_size": null}, "r²SCAN-D4 against ωB97M-V": {"on_each_member's_sign": {"agree": 3, "disagree": 0}, "on_each_pair's_order": {"agree": 0, "disagree": 0, "too_close_to_tell": 3}, "mean_difference": -40.2, "mean_absolute_difference_as_percent_of_the_mean_size": 36.8, "mean_absolute_difference_in_changes_between_members_as_percent_of_their_mean_size": null}, "LC-ωPBE-D3(BJ) against ωB97M-V": {"on_each_member's_sign": {"agree": 3, "disagree": 0}, "on_each_pair's_order": {"agree": 0, "disagree": 0, "too_close_to_tell": 3}, "mean_difference": 16.5, "mean_absolute_difference_as_percent_of_the_mean_size": 15.1, "mean_absolute_difference_in_changes_between_members_as_percent_of_their_mean_size": null}, "ωB97M-V in C-PCM against ωB97M-V": {"on_each_member's_sign": {"agree": 3, "disagree": 0}, "on_each_pair's_order": {"agree": 0, "disagree": 0, "too_close_to_tell": 3}, "mean_difference": 15.7, "mean_absolute_difference_as_percent_of_the_mean_size": 14.3, "mean_absolute_difference_in_changes_between_members_as_percent_of_their_mean_size": null}}}, {"quantity": "the path's highest free energy above the separate reactants at 25 °C, in kJ/mol", "methods_and_checks": ["Each cluster is a free molecule, whose name gives the bond that breaks after a dash, or as atoms 1 and 2 of its SMILES, and one step's rate isn't a film's etch rate. The functionals' values are def2-TZVPD single points by PySCF 2.15.1, in SMD water unless another continuum is named, on B3LYP-D4's structures, which a learned potential proposed, and with B3LYP-D4's vibrations. Any CCSD(T) is Psi4 1.11's DLPNO, with MP2's correction to the basis limit and ωB97M-V's solvation. The separate reactants are the cluster alone, and the etchant with its waters, each at 1 mol/L but for water, which is pure. Every method's barrier is along the path whose top is the lowest found by ωB97M-V, though it may start from a minimum beside that path, and every method's highest free energy is on that same path, which needn't be the lowest by the other methods. These calculations missed their check against measurements. ωB97M-V's barriers are 13 kJ/mol (17%) off on average for molecules in water, and order 49 of 53 clearly different pairs rightly, but its differences are about as far off as the measured ones are large. Against films' etch rates it's 27 kJ/mol (30%) off for Si, Ge and their compounds, and 44 (54%) too low for metals' oxides. It orders only 24 of 35 clear pairs of films rightly, and wrongly makes nitride faster than silica in dilute HF, and Ge slower than Si in H₂O₂.", "In our oxidations by peroxides, ωB97M-V is on average 14 kJ/mol (about 12% of the barrier) above CCSD(T) at 100 highest saddles whose O–O is over 1.7 Å, by up to 49, but on average level with it at 292 shorter ones. So a barrier with a long O–O is probably too high, and its choice between two mechanisms with unlike O–O lengths is unreliable.", "The products' complex is the lowest oxidised form that was found, which may lie further steps beyond the last saddle."], "members": [{"member": "GeH(SiH₃)₂–SiH₃", "ωB97M-V": 107.1, "PBE0-D3(BJ)": 92.9, "r²SCAN-D4": 66.7, "LC-ωPBE-D3(BJ)": 123.0, "ωB97M-V in C-PCM": 121.5}, {"member": "GeH(GeH₃)(SiH₃)–SiH₃", "ωB97M-V": 110.2, "PBE0-D3(BJ)": 97.4, "r²SCAN-D4": 70.5, "LC-ωPBE-D3(BJ)": 128.1, "ωB97M-V in C-PCM": 130.6}, {"member": "GeH(GeH₃)₂–SiH₃", "ωB97M-V": 110.3, "PBE0-D3(BJ)": 96.4, "r²SCAN-D4": 69.8, "LC-ωPBE-D3(BJ)": 126.0, "ωB97M-V in C-PCM": 122.5}], "agreement": {"margin": 4.0, "all methods": {"on_each_member's_sign": {"agree": 3, "disagree": 0}, "on_each_pair's_order": {"agree": 0, "disagree": 0, "too_close_to_tell": 3}}, "PBE0-D3(BJ) against ωB97M-V": {"on_each_member's_sign": {"agree": 3, "disagree": 0}, "on_each_pair's_order": {"agree": 0, "disagree": 0, "too_close_to_tell": 3}, "mean_difference": -13.6, "mean_absolute_difference_as_percent_of_the_mean_size": 12.5, "mean_absolute_difference_in_changes_between_members_as_percent_of_their_mean_size": null}, "r²SCAN-D4 against ωB97M-V": {"on_each_member's_sign": {"agree": 3, "disagree": 0}, "on_each_pair's_order": {"agree": 0, "disagree": 0, "too_close_to_tell": 3}, "mean_difference": -40.2, "mean_absolute_difference_as_percent_of_the_mean_size": 36.8, "mean_absolute_difference_in_changes_between_members_as_percent_of_their_mean_size": null}, "LC-ωPBE-D3(BJ) against ωB97M-V": {"on_each_member's_sign": {"agree": 3, "disagree": 0}, "on_each_pair's_order": {"agree": 0, "disagree": 0, "too_close_to_tell": 3}, "mean_difference": 16.5, "mean_absolute_difference_as_percent_of_the_mean_size": 15.1, "mean_absolute_difference_in_changes_between_members_as_percent_of_their_mean_size": null}, "ωB97M-V in C-PCM against ωB97M-V": {"on_each_member's_sign": {"agree": 3, "disagree": 0}, "on_each_pair's_order": {"agree": 0, "disagree": 0, "too_close_to_tell": 3}, "mean_difference": 15.7, "mean_absolute_difference_as_percent_of_the_mean_size": 14.3, "mean_absolute_difference_in_changes_between_members_as_percent_of_their_mean_size": null}}}, {"quantity": "the free energy of the whole reaction with the neutral reagent, between separate molecules with no explicit water at 25 °C, in kJ/mol", "methods_and_checks": ["Each cluster is a free molecule, whose name gives the bond that breaks after a dash, or as atoms 1 and 2 of its SMILES, and one step's rate isn't a film's etch rate. The functionals' values are def2-TZVPD single points by PySCF 2.15.1, in SMD water unless another continuum is named, on B3LYP-D4's structures, which a learned potential proposed, and with B3LYP-D4's vibrations. Any CCSD(T) is Psi4 1.11's DLPNO, with MP2's correction to the basis limit and ωB97M-V's solvation. The separate reactants are the cluster alone, and the etchant with its waters, each at 1 mol/L but for water, which is pure.", "Against eight measured equilibria, ωB97M-V's net reactions are 28 kJ/mol (109%) too favourable for the four in which HF replaces a borate's OH, and 6 (47%) off on average for the rest."], "members": [{"member": "GeH(SiH₃)₂–SiH₃", "ωB97M-V": -414.0, "PBE0-D3(BJ)": -390.5, "r²SCAN-D4": -394.1, "LC-ωPBE-D3(BJ)": -408.0, "CCSD(T)": -416.3, "ωB97M-V in C-PCM": -410.8}, {"member": "GeH(GeH₃)(SiH₃)–SiH₃", "ωB97M-V": -416.0, "PBE0-D3(BJ)": -392.3, "r²SCAN-D4": -396.3, "LC-ωPBE-D3(BJ)": -409.9, "CCSD(T)": -418.6, "ωB97M-V in C-PCM": -411.4}, {"member": "GeH(GeH₃)₂–SiH₃", "ωB97M-V": -418.2, "PBE0-D3(BJ)": -394.4, "r²SCAN-D4": -398.6, "LC-ωPBE-D3(BJ)": -412.1, "CCSD(T)": -420.8, "ωB97M-V in C-PCM": -412.5}], "agreement": {"margin": 4.0, "all methods": {"on_each_member's_sign": {"agree": 3, "disagree": 0}, "on_each_pair's_order": {"agree": 0, "disagree": 0, "too_close_to_tell": 3}}, "PBE0-D3(BJ) against ωB97M-V": {"on_each_member's_sign": {"agree": 3, "disagree": 0}, "on_each_pair's_order": {"agree": 0, "disagree": 0, "too_close_to_tell": 3}, "mean_difference": 23.7, "mean_absolute_difference_as_percent_of_the_mean_size": 5.7, "mean_absolute_difference_in_changes_between_members_as_percent_of_their_mean_size": null}, "r²SCAN-D4 against ωB97M-V": {"on_each_member's_sign": {"agree": 3, "disagree": 0}, "on_each_pair's_order": {"agree": 1, "disagree": 0, "too_close_to_tell": 2}, "mean_difference": 19.7, "mean_absolute_difference_as_percent_of_the_mean_size": 4.7, "mean_absolute_difference_in_changes_between_members_as_percent_of_their_mean_size": null}, "LC-ωPBE-D3(BJ) against ωB97M-V": {"on_each_member's_sign": {"agree": 3, "disagree": 0}, "on_each_pair's_order": {"agree": 1, "disagree": 0, "too_close_to_tell": 2}, "mean_difference": 6.07, "mean_absolute_difference_as_percent_of_the_mean_size": 1.5, "mean_absolute_difference_in_changes_between_members_as_percent_of_their_mean_size": null}, "CCSD(T) against ωB97M-V": {"on_each_member's_sign": {"agree": 3, "disagree": 0}, "on_each_pair's_order": {"agree": 1, "disagree": 0, "too_close_to_tell": 2}, "mean_difference": -2.5, "mean_absolute_difference_as_percent_of_the_mean_size": 0.6, "mean_absolute_difference_in_changes_between_members_as_percent_of_their_mean_size": null}, "ωB97M-V in C-PCM against ωB97M-V": {"on_each_member's_sign": {"agree": 3, "disagree": 0}, "on_each_pair's_order": {"agree": 0, "disagree": 0, "too_close_to_tell": 3}, "mean_difference": 4.5, "mean_absolute_difference_as_percent_of_the_mean_size": 1.1, "mean_absolute_difference_in_changes_between_members_as_percent_of_their_mean_size": null}}}]}